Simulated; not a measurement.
{"formula": "Dy2O3", "space_group": "C2/m", "property": "point defect", "of": {"defect": "Hf on Dy's site", "site": ["Dy", "4i", 0.4669, 0, 0.1869]}, "method": {"name": "HSE06 supercell at one k-point, with the atoms held where r²SCAN left them after a search in PBEsol, and corrected for its size", "program": "VASP 6.6.1, with our DFT code for the band gap and the permittivities, and pydefect 0.10.1 for the correction", "known_error": "Twenty donors' levels were 0.13 eV from measured ones on average, but the eight deeper than 0.1 eV were 0.3 off and the worst 1.2."}, "notes": ["Where Hf has a partly filled d or f shell, its levels are less sure, since its structures and spins are r²SCAN's, and a hybrid too can misplace such a shell.", "Only the nearest neighbours are listed, so longer bonds may be left out.", "The remaining notes are on the crystal's structure and ground state.", "Dy is calculated as trivalent, with its 4f electrons held in the core, so their moment and levels are left out. Its PAW file is pslibrary's, regenerated with an added f projector that was set by agreement with VASP.", "The gap in r²SCAN is usually too narrow, but the 4f levels that are left out, above all Pr's and Tb's, can really lie inside a wide gap, and make the real one narrower still."], "caution": "Some of these results are doubtful; see the notes after them.", "structure": {"cell": {"a": 13.91, "b": 3.486, "c": 8.596, "beta": 100.07}, "sites": [["Dy", "4i", 0.135, 0, 0.487], ["Dy", "4i", 0.1907, 0, 0.1373], ["Dy", "4i", 0.4669, 0, 0.1869], ["O", "2a", 0, 0, 0], ["O", "4i", 0.0287, 0, 0.6564], ["O", "4i", 0.2941, 0, 0.3764], ["O", "4i", 0.3251, 0, 0.0299], ["O", "4i", 0.3721, 0, 0.7175]], "relaxed_in": "r²SCAN", "starting_structure": "a calculated one from the Open Quantum Materials Database"}, "values": {"host_band_gap_eV": 5.56, "stable_charges": null, "transition_levels": [{"charges": "+1/-1", "above_valence_band_eV": null, "below_conduction_band_eV": null}]}, "ground_state": {"method": "r²SCAN", "program": "our DFT code", "energy_above_hull_meV_per_atom": 27, "magnetic_order_without_4f_moments": "none"}, "notes_on_the_results": {"notes": ["Charges from +1 to −1 were calculated, in a supercell of 75 atoms whose images lie 10.2 Å apart. There, at one mean-value k-point, away from Γ, VASP relaxed eleven defect structures with PBEsol, and then, with r²SCAN, the best at each charge that the defect held. A relaxation stops, often at its first step in the second functional, once it is predicted to gain under 4 meV more in the first or 8 meV in the second, and that gain is counted. One that runs out of steps may have up to 50 meV left. The size correction (after Kumagai and Oba) uses a static permittivity of 18 to 28 by axis. Of three sites it is on the one that is lowest at a charge of +1, by 0.36 and 0.49 eV in PBEsol. Its other charges were started only there, and on another site its levels may differ.", "VASP then ran HSE06 on two of the defect's structures and on the perfect cell, with the atoms held. Those are the states that were stable in r²SCAN or might become so, and the hybrid hasn't tested any other charge. The valence-band top is the perfect cell's highest level, moved by r²SCAN's step from its k-point to the true top, and the gap of 5.6 eV is HSE06's by our DFT code. The 4f electrons of Dy are held in the core, so any band edge, level or trapping that they would bring is left out.", "As the Fermi level rises through the gap, the defect's charge seems to go from +1 to −1. (+1/−1) isn't settled: at a charge of 0, the search for a trapped electron found only one that has at most a quarter of its orbital on any one atom, and whose depth this method can't give. Such a carrier can still be a small polaron that one atom shares with its neighbours. By r²SCAN or r²SCAN+rVV10, with the self-interaction taken out, most that we examined had over two thirds of their orbital on seven atoms. Whatever that state's energy, the charges +1 and −1 cross 5.15 eV above the valence-band top and 0.41 eV below the conduction-band bottom, so the donor level is at least that deep. The charge of −1 may not be stable at all, since the state at a charge of 0 may lie lower.", "Counting from the valence-band top, the study from r²SCAN's energies, in the same gap, has (+1/−1) unsettled at 5.15 eV. Not all of that study's levels are settled.", "At a charge of +1, it has 6 O at 2.05 to 2.24 Å, where Dy had 6 O at 2.19 to 2.47 Å. At a charge of −1, it has 6 O at 1.99 to 2.24 Å, where Dy had 6 O at 2.19 to 2.47 Å.", "HSE06 often makes so wide a gap too narrow, by a few tenths of an eV or, in the widest, by over 2 eV, so levels may lie further from one edge or both than is given, and one just inside the true gap may be missed.", "The remaining notes are on the crystal's structure and ground state.", "The crystal lies 27 meV per atom above another structure of this formula, one from the Materials Project in space group Ia-3."]}, "run_times": {"this_property": ["Our DFT code, r²SCAN single point (15 atoms, 60 k-points): 9 s on 4 vCPUs (AMD EPYC).", "Our DFT code, HSE06 single point with band energies (15 atoms, 36 k-points, bands at 4 k-points): 94 s on 16 vCPUs (AMD EPYC).", "Our DFT code, r²SCAN single point with band energies (15 atoms, 108 k-points, bands at 4 k-points): 11 s on 4 vCPUs (AMD EPYC).", "Our DFT code, r²SCAN DFPT Γ-point phonons, permittivity and Born charges with their ground state (15 atoms, 60 k-points, 80-point k-mesh for the field's response in a reduced basis, 192-point k-mesh for the sum of the electric susceptibility): 12 min on 16 vCPUs (Intel Xeon).", "pydefect, finite-size charge corrections, 20 runs: 2 to 4 s each on 4 vCPUs, summing to 50 s.", "Its runs, timed or not, include those on the perfect crystal, and the semilocal search for the defect's structures."]}}